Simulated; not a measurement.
{"formula": "Mo3Zn2N", "space_group": "P4_132", "property": "Bader charges", "method": {"name": "r²SCAN, with Bader's analysis of the density", "program": "our DFT code", "known_error": "In our tests on over 100 crystals, our DFT code's and VASP's mean charges of an element differed by 0.01 e in the median, and by about 0.3 e at most, in perchlorates, where our DFT code's match a calculation with all the electrons."}, "notes": ["A Bader charge is not an oxidation state: in a salt it's usually smaller, and in an alloy it also counts how the atoms share the space.", "Our own script averages the atoms' charges, and gives any maximum of the density on a bond between two like atoms of a non-metal or metalloid to those atoms.", "Electrons between the atoms, as in an electride, count as an atom's unless the density has a maximum there."], "values": {"mean_charges_e": {"Mo": 0.61, "Zn": -0.15, "N": -1.54}, "mean_basin_volumes_Å3": {"Mo": 14.5, "Zn": 12.8, "N": 8.7}}, "structure": {"cell": {"a": 6.771}, "sites": [["Mo", "12d", 0.125, 0.2061, 0.4561], ["Zn", "8c", 0.0699, 0.0699, 0.0699], ["N", "4a", 0.375, 0.375, 0.375]], "relaxed_in": "r²SCAN", "starting_structure": "a calculated one from the Alexandria database"}, "ground_state": {"method": "r²SCAN", "program": "our DFT code", "energy_above_hull_meV_per_atom": 33, "magnetic_order": "none"}, "run_times": {"this_property": ["Our DFT code, r²SCAN single point with Bader charges (24 atoms, 500 k-points): 34 s on 16 vCPUs (AMD EPYC)."]}}